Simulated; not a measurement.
{"formula": "Na2TlMnO4", "space_group": "P2/m", "property": "magnetic ordering temperature, exchange couplings and magnons", "method": {"name": "r²SCAN+U (U = 1.7 eV on Mn) fit to collinear orders' energies, with a classical Monte Carlo", "program": "The DFT code and UppASD 6.0.2", "known_error": "On oxides and fluorides with a U it was mostly too low, and came within a quarter of the measured ordering temperature for 7 of 9 in our first test but only 1 of 11 in a second, where it gave 0.1 to 2 times the measured one, and it was far too high for a ferromagnetic iodide."}, "notes": ["The couplings are from the energies of collinear orders, with the relaxed crystal held. 20 runs were made, in cells of up to 32 atoms. The k-meshes have 60 to 120 points.", "The magnons are from linear spin-wave theory without anisotropy.", "The Curie–Weiss temperature is much rougher than an ordering temperature, and can have the wrong sign where couplings compete.", "A coupling's neighbours are the number of such pairs that an atom of its first site has, on average.", "With the same couplings, quantum spins S would have mean-field and Curie–Weiss temperatures (S + 1)/S times as large as these classical ones.", "With a U the couplings and magnons may still be too strong. Classical spins order too low, which can hide that in the temperature.", "The values leave out spin–orbit coupling.", "The remaining notes are on the crystal's structure and ground state.", "In our tests on oxides, the gap in r²SCAN with a U missed measured ones by 0.5 eV on average, and was about as often too wide as too narrow.", "r²SCAN+U can choose the wrong magnetic order, or give one to a crystal that really has none."], "values": {"neel_temperature_K": 45, "mean_field_temperature_K": 102, "curie_weiss_temperature_K": 73, "model_keeps_the_order": true, "magnon_bandwidth_meV": 26, "fastest_magnon_speed_km_per_s": 2.0, "slowest_magnon_speed_km_per_s": 0.74, "mean_spins_with_what_they_induce_μB": {"Mn": 4.0}, "chief_couplings": [{"pair": "Mn–Mn", "distance_Å": 3.29, "neighbours": 2, "spins": "parallel", "J_meV": 11.9}, {"pair": "Mn–Mn", "distance_Å": 5.49, "neighbours": 2, "spins": "opposed", "J_meV": -2.0}, {"pair": "Mn–Mn", "distance_Å": 6.4, "neighbours": 4, "spins": "opposed", "J_meV": 0.16}, {"pair": "Mn–Mn", "distance_Å": 6.53, "neighbours": 4, "spins": "parallel", "J_meV": 0.14}, {"pair": "Mn–Mn", "distance_Å": 6.57, "neighbours": 2, "spins": "parallel", "J_meV": -0.8}, {"pair": "Mn–Mn", "distance_Å": 6.6, "neighbours": 2, "spins": "opposed", "J_meV": -0.16}]}, "structure": {"cell": {"a": 5.487, "b": 3.286, "c": 5.639, "beta": 107.3}, "sites": [["Na", "1a", 0, 0, 0], ["Na", "1e", 0.5, 0.5, 0], ["Tl", "1f", 0, 0.5, 0.5], ["Mn", "1g", 0.5, 0, 0.5], ["O", "2m", 0.2822, 0, 0.7114], ["O", "2n", 0.2721, 0.5, 0.2859]], "relaxed_in": "r²SCAN+U (U = 1.7 eV on Mn)", "starting_structure": "a calculated one from the Alexandria database"}, "ground_state": {"method": "r²SCAN+U", "program": "dft", "energy_above_hull_meV_per_atom": 79, "magnetic_order": "antiferromagnetic"}, "notes_on_the_results": {"notes": ["They are fitted to E = −Σ J e·e over pairs of unit vectors, so a positive J favours parallel spins. There are 7 couplings, out to 6.6 Å, which take in those of longer bonds. Of the couplings, 1 is too small to tell from none, and taken as none. The fit misses the energies by 0.04 meV per spin, where those energies span 29 meV per spin.", "All of one atom's couplings add up to: Mn +26.4 meV. In such a sum each counts as positive where it favours this order. In the model, parallel spins lie 3.7 meV per spin above this order, with the structure held.", "In the model this order is stable against every small turn, so no spiral, canting or other order lies lower."]}, "run_times": {"this_property": ["r²SCAN+U single point, 20 runs (spin-polarised): from 6 s (16 atoms, 120 k-points) to 27 s (32 atoms, 75 k-points) on 16 vCPUs (Intel Xeon), summing to 4.5 min.", "UppASD, classical Heisenberg Monte Carlo temperature scan with the model's ground state and spin waves (2 spins and 16 couplings per cell, supercells of some thousands of spins): 20 s on 16 vCPUs (AMD EPYC).", "Together these used 77 vCPU-minutes."]}}